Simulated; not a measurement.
{"molecule": "TeMe(NiPr2)", "what": "The cross section and rate for the ionisation of (diisopropylamido)(methyl)tellurium by electrons, with its polarisability, in the gas", "formula": "C7H17NTe", "ligands": {"Me": "methyl", "NiPr2": "diisopropylamido"}, "about": "Each species is calculated as one molecule in vacuum, in its lowest form found. Molecules are chosen to fill series, and some have never been made.", "series": ["The ions of MMe(NiPr2), in the gas", "The ions of Te(NiPr2)X, in the gas", "The ions of TeMeX, in the gas"], "method": {"structure": "The lowest form found of the neutral, a singlet, from starts that the learned potential OrbMol-v2 proposed. It was relaxed in ωB97X-D3(BJ), in PySCF.", "cross_section": "The binary-encounter-Bethe (BEB) model of Kim and Rudd (Phys. Rev. A 50, 3954), a formula with no fitted constant, on the binding and kinetic energies of Hartree–Fock orbitals from PySCF 2.15.1. Those are in def2-TZVP. The level with the largest share (93%) of the orbital that ωB97X-D3(BJ)'s ion lacks is moved to ωB97M-V's vertical ionisation energy, as is any that lies above that, and the others keep Hartree–Fock's energies, which are often too deep. The rates depend strongly on those levels, so they're rougher than the peak. It's the total over all the ions that a collision gives, but leaves out excitation followed by autoionisation. Orbitals of like energies are listed together. Atoms beyond Ne have that basis uncontracted, and SBKJC core potentials, after Huo and Kim (Chem. Phys. Lett. 319, 576). Ionisation from those cores is left out.", "on_G₀W₀'s_levels": "The same sum, on ωB97X-D3(BJ)'s orbitals in that basis, with their binding energies from PySCF's G₀W₀ (density-fitted, by analytic continuation), and with no level moved. Each estimates a band of the photoelectron spectrum, without spin–orbit coupling, though beyond about 20 eV a real band often breaks up into satellites. Levels that DFT puts deeper than 40 eV only keep DFT's energies, and are marked so. A level's make-up is Löwdin's, in the free atoms' orbitals.", "dipole_and_polarisability": "ωB97M-V without its VV10 term, in PySCF, with all electrons in x2c-TZVPPall and diffuse functions. The polarisability is the electronic part alone, from the dipole in small static fields."}, "checks_against_measurements": ["On 13 measured peak cross sections of main-group molecules (etchants, CO2 and halides of Si, Ga, Ge and Sn), BEB on Hartree–Fock's levels is off by a mean of 1.54 Å² (20.6%), and it misses the limits that were set beforehand (20% in values, 50% in their differences, and 85% of those with the right sign). Its mean signed error is -9.8%, and its largest is 3.71 Å². Its differences between related molecules are 38% off, and 10 of the 11 that are clearly not zero have the right sign. On those 13, BEB on G₀W₀'s levels is off by 22.7%, and misses the limits too. On 7 more (alcohols, oxides of nitrogen and C2H2), which are too few to judge, the two are off by 12.5% and 20.6%, or 16.1% and 19.5% with a rough value for SiMe4.", "The rates, and the cross sections away from the peak, aren't checked.", "On 240 measured photoelectron bands up to 20 eV, of 50 small closed-shell molecules with no metal (matched in order), G₀W₀ is off by a mean of 0.24 eV (1.6%) and at most 1.0 eV, which passes the limit of 3% that was set beforehand. On 58 measured first bands of closed shells, many with heavy atoms, G₀W₀ is off by a mean of 0.15 eV (1.3%) and at most 0.5 eV, which passes the limit of 3% that was set beforehand. Radicals' aren't checked.", "On 16 measured polarisabilities (of hydrides, halides, three metallocenes and OsO4), ωB97M-V is off by a mean of 0.31 Å³ (3.6%), which passes the limit of 6% that was set beforehand, as do its trends. It had no case like this one, so this counts as unchecked."], "vertical_ionisation_energy_eV": {"ωB97M-V": 7.57, "PBE0-D3(BJ)": 7.46, "r²SCAN-D4": 7.33, "B2GP-PLYP-D3(BJ)": 7.51, "CCSD(T)": 7.61}, "Hartree–Fock_orbitals_[binding_eV,kinetic_eV,electrons]": [[7.8, 14.6, 2, "moved to the ionisation energy"], [9.0, 40.6, 2], [11.3, 28.8, 2], [12.0, 30.1, 2], [12.4, 34.6, 2], [12.8, 33.7, 2], [13.4, 34.5, 2], [13.6, 30.9, 2], [14.3, 28.3, 4], [14.5, 26.5, 2], [14.8, 29.5, 2], [15.4, 26.2, 6], [16.1, 27.7, 4], [17.0, 26.2, 2], [17.7, 26.8, 2], [19.1, 26.6, 2], [21.6, 37.7, 2], [22.1, 25.7, 2], [25.2, 34.9, 4], [25.9, 31.8, 2], [26.8, 36.7, 2], [28.8, 35.9, 2], [32.6, 43.1, 2], [305.5, 435.9, 14], [422.9, 601.9, 2]], "BEB_cross_section_Å²": {"8 eV": 0.168, "10 eV": 1.11, "12 eV": 2.17, "15 eV": 4.55, "20 eV": 10.2, "30 eV": 18.4, "50 eV": 25.0, "70 eV": 26.1, "100 eV": 25.1, "200 eV": 19.6, "500 eV": 11.3, "1000 eV": 6.81}, "its_peak": {"eV": 70, "Å²": 26.1}, "BEB_rate_coefficient_for_Maxwellian_electrons_m³_per_s": {"kT = 2 eV": {"value": 1.3e-15, "with_the_methods'_highest_and_lowest_ionisation_energies": [1.3e-15, 1.5e-15]}, "kT = 3 eV": {"value": 7.6e-15, "with_the_methods'_highest_and_lowest_ionisation_energies": [7.5e-15, 8.2e-15]}, "kT = 5 eV": {"value": 4.1e-14, "with_the_methods'_highest_and_lowest_ionisation_energies": [4e-14, 4.2e-14]}, "kT = 10 eV": {"value": 1.9e-13, "with_the_methods'_highest_and_lowest_ionisation_energies": [1.9e-13, 2e-13]}}, "on_G₀W₀'s_levels": {"G₀W₀_levels_[binding_eV,kinetic_eV,electrons,make-up]": [[7.6, 15.2, 2, "93% Te 5p"], [8.0, 44.7, 2, "62% N 2p, 20% C 2p"], [10.6, 28.4, 2, "34% Te 5p, 27% C 2p"], [11.3, 29.3, 2, "42% C 2p, 21% H 1s"], [11.5, 34.9, 2, "60% C 2p, 34% H 1s"], [12.0, 34.4, 2, "68% C 2p, 28% H 1s"], [12.5, 35.4, 2, "51% C 2p, 31% H 1s"], [12.7, 31.5, 2, "60% C 2p, 32% H 1s"], [13.2, 30.3, 2, "51% C 2p, 28% H 1s"], [13.6, 28.4, 6, "63% C 2p, 34% H 1s"], [14.3, 26.9, 6, "57% C 2p, 34% H 1s"], [14.8, 28.0, 4, "62% C 2p, 24% H 1s"], [15.7, 27.2, 2, "65% C 2p, 22% H 1s"], [16.2, 27.2, 2, "60% C 2p, 20% H 1s"], [17.2, 28.6, 2, "35% C 2p, 26% Te 5s"], [19.3, 38.9, 2, "33% C 2s, 28% H 1s"], [19.7, 25.7, 2, "24% Te 5s"], [22.2, 35.8, 4, "48% C 2s, 34% H 1s"], [22.6, 34.0, 2, "44% C 2s, 31% H 1s"], [23.2, 34.4, 2, "40% C 2s, 22% H 1s"], [24.9, 36.8, 2, "60% C 2s, 20% H 1s"], [27.5, 43.3, 2, "38% N 2s, 32% C 2s"], [279.5, 435.5, 14, "99% C 1s", "DFT's"], [391.8, 601.4, 2, "100% N 1s", "DFT's"]], "BEB_cross_section_Å²": {"8 eV": 0.164, "10 eV": 1.32, "12 eV": 2.63, "15 eV": 5.89, "20 eV": 12.6, "30 eV": 21.8, "50 eV": 28.6, "70 eV": 29.6, "100 eV": 28.2, "200 eV": 21.8, "500 eV": 12.5, "1000 eV": 7.49}, "its_peak": {"eV": 68, "Å²": 29.6}, "BEB_rate_coefficient_for_Maxwellian_electrons_m³_per_s": {"kT = 2 eV": 1.6e-15, "kT = 3 eV": 9.4e-15, "kT = 5 eV": 5e-14, "kT = 10 eV": 2.3e-13}, "agreement": "Its first level, at 7.59 eV, is 1% below ωB97M-V's vertical ionisation energy without its spin–orbit shift. Its peak is 13% above that on Hartree–Fock's levels, and its rate at kT = 3 eV is 23% above theirs."}, "in_ωB97M-V": {"dipole_moment_D": 0.8, "mean_polarisability_Å³": 20.3}, "atoms_in_ωB97X-D3(BJ)_Å": "Te 0.000 0.000 0.000; C -0.826 1.237 1.512; H -1.736 1.703 1.106; H -0.105 2.017 1.787; H -1.083 0.629 2.388; C 0.371 -2.143 2.646; C 1.502 -2.010 1.625; C 1.411 -3.114 0.565; N 1.554 -0.642 1.088; C 2.878 -0.072 0.803; C 3.401 -0.340 -0.613; C 2.897 1.425 1.116; H -0.609 -2.015 2.158; H 0.385 -3.139 3.116; H 0.470 -1.380 3.433; H 2.454 -2.142 2.168; H 1.425 -4.111 1.035; H 0.470 -3.022 -0.003; H 2.249 -3.063 -0.146; H 3.563 -0.566 1.515; H 3.451 -1.417 -0.829; H 2.742 0.132 -1.360; H 4.412 0.079 -0.743; H 2.227 1.973 0.433; H 3.912 1.836 0.992; H 2.566 1.608 2.149", "run_times": ["ωB97X-D3(BJ) relaxations of a neutral species, with its vibrations, and its single points in four functionals and with spin–orbit coupling, and its ions at that structure, its Hartree–Fock orbitals and its dipole in small fields, in PySCF (26 atoms): 972 s on 16 vCPUs (Intel Xeon).", "ωB97X-D3(BJ) single points of a neutral and its cation, with the neutral's Hartree–Fock orbitals and G0W0 levels, in PySCF (26 atoms): 181 s on 16 vCPUs (AMD EPYC)."]}